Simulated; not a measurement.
{"formula": "Y(CH3ON)2(HCO2)3", "space_group": "C2", "property": "orbital make-up of the electronic states", "method": {"name": "r²SCAN, with Löwdin's projections of the states", "program": "our DFT code", "known_error": "In our tests on 61 crystals, our DFT code and VASP agreed within 0.05 eV on a centre and 1 point on a share nine times in ten, but another choice of orbitals often changes a share by 10 to 60% of itself, and typically moves a centre by 0.1 eV, or by 0.3 for an early metal's d and 0.7 for a metal's p."}, "notes": ["Our DFT code projects the states on free atoms' orbitals, made orthogonal by Löwdin's method, and our own script averages over energy, so counts and shares are approximate.", "A shell's centre is the mean energy of the middle 80% of its filled states, over all its element's atoms, and its marks are the means around their 10% and 90% points. Its count includes its share of the bonds, so a formally empty shell has one too.", "What a shell has below the lowest energy that is counted, as in the 2s bands of N, O and F, is left out, so its count can be short.", "Energies are from the valence-band top, and states are counted down to −12 eV. A shell may have gaps between its marks, so its centre is a mean and needn't be a level. Weight in a distant band can pull a mark far out, and the centre too.", "The shares of the highest filled and the lowest empty state are means over any states that are degenerate with them. Those within 0.3 eV can differ, since a flatter band nearby can outweigh that state.", "The rest of the states lies in shells that aren't named, such as most elements' outer s, or in no orbital, as between the atoms. Most metals' empty p shells aren't projected on, so their neighbours' counts and shares take in part of that weight.", "The d shell of Y is wide enough to take in part of the neighbours' states, so its weight in the filled states can be too high.", "The remaining notes are on the crystal's structure and ground state.", "Another structure of this formula may hold other molecules, as an isomer does, and then isn't a form of the same compound.", "The gap in r²SCAN is typically 20 to 30% too narrow, by our tests."], "caution": "The crystal's structure or ground state is in some doubt; see the notes after the results.", "structure": {"cell": {"a": 11.301, "b": 7.071, "c": 6.531, "beta": 108.93}, "sites": [["N", "4c", 0.1508, 0, 0.9696], ["H", "2a", 0, 0.6018, 0], ["H", "4c", 0.0125, 0.9773, 0.6817], ["H", "4c", 0.1246, 0.1366, 0.9737], ["H", "4c", 0.1884, 0.1495, 0.3896], ["H", "4c", 0.2189, 0.9413, 0.0968], ["Y", "2b", 0, 0.5179, 0.5], ["C", "2a", 0, 0.4473, 0], ["C", "4c", 0.089, 0.9001, 0.799], ["C", "4c", 0.2394, 0.2207, 0.5432], ["O", "4c", 0.0037, 0.3637, 0.8316], ["O", "4c", 0.1123, 0.7326, 0.7672], ["O", "4c", 0.147, 0.6871, 0.3706], ["O", "4c", 0.1767, 0.3313, 0.6202]], "relaxed_in": "r²SCAN", "starting_structure": "a measured one from the Crystallography Open Database"}, "values": {"filled_shells": {"N 2p": {"electrons_per_atom": 4.1, "centre_eV": -5.16, "lower_mark_eV": -9.7, "upper_mark_eV": -0.6}, "H 1s": {"electrons_per_atom": 0.7, "centre_eV": -5.97, "lower_mark_eV": -9.7, "upper_mark_eV": -0.5}, "Y 4d": {"electrons_per_atom": 1.1, "centre_eV": -3.83, "lower_mark_eV": -7.3, "upper_mark_eV": -0.7}, "C 2p": {"electrons_per_atom": 2.0, "centre_eV": -5.59, "lower_mark_eV": -8.6, "upper_mark_eV": -3.7}, "O 2p": {"electrons_per_atom": 4.7, "centre_eV": -2.73, "lower_mark_eV": -6.7, "upper_mark_eV": -0.4}}, "shares_within_0.3_eV_of_the_valence_band_top_percent": {"O 2p": 78, "H 1s": 10, "N 2p": 7, "C 2p": 2, "Y 4d": 1, "the rest": 3}, "shares_within_0.3_eV_of_the_conduction_band_bottom_percent": {"C 2p": 51, "O 2p": 22, "N 2p": 10, "Y 4d": 7, "H 1s": 1, "the rest": 8}, "shares_of_the_highest_filled_state_percent": {"O 2p": 78, "H 1s": 12, "N 2p": 4, "C 2p": 3, "the rest": 4}, "shares_of_the_lowest_empty_state_percent": {"C 2p": 51, "O 2p": 21, "N 2p": 11, "Y 4d": 9, "H 1s": 1, "the rest": 7}}, "ground_state": {"method": "r²SCAN", "program": "our DFT code", "energy_above_hull_meV_per_atom": 121, "magnetic_order": "none"}, "notes_on_the_results": {"notes": ["The remaining notes are on the crystal's structure and ground state.", "Another structure of this formula, a measured one (COD 1562659) in space group C222_1, lies 6 meV per atom below the crystal."]}, "run_times": {"this_property": ["Our DFT code, r²SCAN single point with density of states (25 atoms, 100 k-points, 900-point k-mesh for the density of states): 48 s on 16 vCPUs (AMD EPYC)."]}}